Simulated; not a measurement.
{"formula": "CsAsS", "space_group": "C2/m", "property": "effective masses", "method": {"name": "r²SCAN+rVV10 without spin–orbit coupling or phonons, as the bare bands' conductivity masses, averaged over each edge's carriers at 300 K", "program": "The DFT code and BoltzTraP2 26.3.1"}, "notes": ["A carrier's mass is the harmonic mean over directions.", "The distance to the next band is the least at one k-point, among the states within 0.1 eV of the edge.", "Coordinates of k are in the reciprocal axes of the conventional cell."], "caution": "Some of these results are doubtful; see the notes after them.", "structure": {"cell": {"a": 12.781, "b": 3.975, "c": 7.939, "beta": 105.29}, "sites": [["Cs", "4i", 0.0851, 0, 0.3101], ["As", "4i", 0.3174, 0, 0.0361], ["S", "4i", 0.3601, 0, 0.3206]], "relaxed_in": "r²SCAN+rVV10", "starting_structure": "a calculated one from the Alexandria database"}, "values": {"electron_mass_mₑ": 0.36, "electron_masses_by_direction_mₑ": {"along b": 0.15, "at 4° from [101]": 0.79, "at 23° from [10−1]": 4.0}, "electron_density_of_states_mass_mₑ": 0.99, "effective_density_of_conduction_states_at_300_K_per_cm3": 2.5e+19, "conduction_bottom_at": "zone-boundary point k = (1, 0, 0)", "distance_to_the_next_conduction_band_eV": 1.48, "hole_mass_mₑ": 0.82, "hole_masses_by_direction_mₑ": {"along b": 0.29, "at 7° from the normal to the ab plane": 5.7, "at 7° from a": 20}, "hole_density_of_states_mass_mₑ": 2.6, "effective_density_of_valence_states_at_300_K_per_cm3": 1e+20, "valence_top_at": "zone-boundary point k = (1, 0, −0.5)", "distance_to_the_next_valence_band_eV": 0.02}, "ground_state": {"method": "r²SCAN+rVV10", "program": "dft", "energy_above_hull_meV_per_atom": 50, "magnetic_order": "none"}, "notes_on_the_results": {"notes": ["The gap of these bands, 0.68 eV, is well under HSE06's with spin–orbit coupling, 1.16, so a light band's mass is probably too light.", "The remaining notes are on the crystal's structure and ground state.", "At its size, the gap in r²SCAN+rVV10 is typically 20 to 40% too narrow, by our tests, and can be under half the real one."], "on_the_method": {"known_error": "These bands' gap is far from HSE06's, which our tests don't cover, and a light band's mass can then be off by a factor of two or more."}}, "run_times": {"this_property": ["r²SCAN+rVV10 single point with band energies (6 atoms, 120 k-points, bands at 86 k-points): 12 s on 4 vCPUs (Intel Xeon).", "r²SCAN+rVV10 single point with band energies, 4 runs (6 atoms, 120 k-points): from 9 s (bands at 255 k-points) to 11 s (bands at 287 k-points) on 16 vCPUs (Intel Xeon), summing to 39 s.", "BoltzTraP2, band interpolation and Boltzmann transport (6 atoms, 3 bands, 592 irreducible k-points): 6 s on 4 vCPUs (AMD EPYC).", "Together these used 12 vCPU-minutes."]}}